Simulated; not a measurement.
{"formula": "Fe6CoRh", "space_group": "P4/mmm", "property": "magnetic moments under pressure", "method": {"name": "r²SCAN, from cells of slightly less and more volume with the shape and atoms relaxed, at 0 K", "program": "dft", "known_error": "In our tests of r²SCAN on three strongly magnetic metals, the net moment's fall with pressure was within 12% of the measured one in two of them, but three times too small in YFe₂, and in 29 crystals whose d ln m/d ln V was 1 or more, another meta-GGA found no magnetic order in half, and typically differed by a factor of two in the rest."}, "notes": ["The remaining notes are on the crystal's structure and ground state.", "r²SCAN puts the magnetic metals Cr, Fe and Co too low in energy beside many of their compounds, so one that has been made can seem unstable, most of all where that element is among its competing phases.", "r²SCAN can give a metal moments that are too large, or that the real one lacks, and can choose the wrong order."], "caution": "The crystal's structure or ground state is in some doubt; see the notes after the results.", "values": {"log_moment_slope_with_log_volume": 0.39, "hydrostatic_bulk_modulus_GPa": 201}, "structure": {"cell": {"a": 4.081, "c": 5.785}, "sites": [["Fe", "1a", 0, 0, 0], ["Fe", "1d", 0.5, 0.5, 0.5], ["Fe", "4i", 0, 0.5, 0.2584], ["Co", "1b", 0, 0, 0.5], ["Rh", "1c", 0.5, 0.5, 0]], "relaxed_in": "r²SCAN", "starting_structure": "a calculated one from the Open Quantum Materials Database"}, "ground_state": {"method": "r²SCAN", "program": "dft", "energy_above_hull_meV_per_atom": 24, "magnetic_order": "ferromagnetic"}, "notes_on_the_results": {"notes": ["With 2% less and more volume (steps of 0.02 in ln V), and the shape and atoms relaxed, in the same magnetic order, the pressure changes by +4.20 and −3.83 GPa, which is a bulk modulus of 201 GPa. Each 1% of volume changes a by 0.33% and c by 0.34%.", "The integral of the spin density's size, which is 2.69 μB per atom, changes by −0.79% when squeezed and by +0.76% when stretched, so d ln m/d ln V is 0.39. The net moment changes by −0.089 and +0.084 μB per formula unit.", "The remaining notes are on the crystal's structure and ground state.", "The ground state leaves out spin–orbit coupling, which is strong on Rh, and can change or remove the moments, and with them the order and any gap."]}, "run_times": {"this_property": ["r²SCAN relaxation in a fixed cell, 5 runs (8 atoms, 864 k-points, spin-polarised): from 15 s (1 step) to 19 s (3 steps) on 16 vCPUs (AMD EPYC), summing to 85 s."]}}